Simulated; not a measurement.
{"formula": "Ca3Ag3SiP2", "space_group": "P-62m", "property": "Bader charges", "method": {"name": "r²SCAN, with Bader's analysis of the density", "program": "our DFT code", "known_error": "In our tests on over 100 crystals, our DFT code's and VASP's mean charges of an element differed by 0.01 e in the median, and by about 0.3 e at most, in perchlorates, where our DFT code's match a calculation with all the electrons."}, "notes": ["A Bader charge is not an oxidation state: in a salt it's usually smaller, and in an alloy it also counts how the atoms share the space.", "Our own script averages the atoms' charges, and gives any maximum of the density on a bond between two like atoms of a non-metal or metalloid to those atoms.", "Electrons between the atoms, as in an electride, count as an atom's unless the density has a maximum there."], "structure": {"cell": {"a": 7.112, "c": 4.112}, "sites": [["Ca", "3f", 0.4259, 0, 0], ["Ag", "3g", 0.7569, 0, 0.5], ["Si", "1a", 0, 0, 0], ["P", "2d", "1/3", "2/3", 0.5]], "relaxed_in": "r²SCAN", "starting_structure": "a calculated one, made by putting other elements into a structure from the Materials Project or the Crystallography Open Database and relaxing it with the learned potential PET-OMat"}, "values": {"mean_charges_e": {"Ca": 1.4, "Ag": -0.24, "Si": -0.58, "P": -1.46}, "mean_basin_volumes_Å3": {"Ca": 13.3, "Ag": 21.2, "Si": 21.7, "P": 27.4}}, "ground_state": {"method": "r²SCAN", "program": "our DFT code", "energy_above_hull_meV_per_atom": 22, "magnetic_order": "none"}, "run_times": {"this_property": ["Our DFT code, r²SCAN single point with Bader charges (9 atoms, 588 k-points): 22 s on 4 vCPUs (AMD EPYC)."]}}